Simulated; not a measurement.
{"formula": "La2SiO5", "space_group": "P2_1/c", "property": "band gap", "method": {"name": "HSE06, without phonons or spin–orbit coupling, but for the values that name the coupling", "program": "dft"}, "notes": ["Coordinates of k are in the reciprocal axes of the conventional cell."], "caution": "The crystal's structure or ground state is in some doubt; see the notes after the results.", "structure": {"cell": {"a": 9.306, "b": 7.591, "c": 7.023, "beta": 108.85}, "sites": [["La", "4e", 0.0106, 0.125, 0.233], ["La", "4e", 0.3895, 0.1566, 0.0946], ["Si", "4e", 0.299, 0.5756, 0.0421], ["O", "4e", 0.112, 0.1269, 0.9531], ["O", "4e", 0.1207, 0.6314, 0.9945], ["O", "4e", 0.2916, 0.0724, 0.3674], ["O", "4e", 0.3656, 0.0371, 0.7514], ["O", "4e", 0.4087, 0.7414, 0.053]], "relaxed_in": "r²SCAN", "starting_structure": "a calculated one from the Materials Project"}, "values": {"band_gap_eV": 6.23, "gap_type": "indirect", "valence_top_at": "zone-boundary point k = (0.5, 0, 0)", "conduction_bottom_at": "Γ", "least_direct_gap_eV": 6.3, "least_direct_gap_at": "Γ", "band_gap_with_spin_orbit_eV": 6.22}, "measured": ["Measured: optical gap 4.94 eV (undoped, indirect Tauc plot, diffuse reflectance).", "Measured: optical gap 4.94 eV (undoped, indirect-allowed Tauc plot, diffuse reflectance)."], "ground_state": {"method": "r²SCAN", "program": "dft", "energy_above_hull_meV_per_atom": 0, "band_gap_eV": 5.11, "magnetic_order": "none"}, "notes_on_the_results": {"notes": ["The gap with spin–orbit coupling is HSE06's, less the 0.01 eV that the coupling takes from the gap in r²SCAN on this structure.", "The remaining notes are on the crystal's structure and ground state.", "Learned potentials relaxed some other structures of this formula and put them higher, and DFT didn't calculate them, so one may still be lower."], "on_the_method": {"known_error": "In our tests on 19 crystals other than halides to which it gave over 6 eV, HSE06 missed the measured gap, mostly an edge of absorption, by 0.65 eV on average, and was usually too narrow."}}, "run_times": {"this_property": ["HSE06 single point with band energies (32 atoms, 12 k-points, bands at 4 k-points): 5.0 min on 16 vCPUs (Intel Xeon).", "r²SCAN+SOC single point with band energies (32 atoms, 24 k-points, with a search for the band edges): 14 min on 16 vCPUs (AMD EPYC).", "Together these used 5.0 vCPU-hours.", "Of these, the runs added for a study of the band edges with spin–orbit coupling used 3.7 vCPU-hours."]}}